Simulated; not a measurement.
{"formula": "Na2BaCuV2O8", "space_group": "C2/c", "property": "lattice thermal conductivity", "of": {"temperature_K": 300}, "method": {"name": "the phonons' Boltzmann equation with three-phonon, four-phonon and isotope scattering but none by spins, and wave-like tunnelling between branches, on forces from r²SCAN", "program": "The DFT code, phono3py 4.13 and FourPhonon 1.3, with our own scripts for the force constants", "known_error": "In our test of r²SCAN near 300 K on 44 crystals that are bonded in three dimensions, it lay typically 13% above single crystals' measured values and 50% above polycrystals', and one in ten was off by a factor of 2. None of those was a metal or a magnet, or held hydrogen."}, "notes": ["The conductivity is a mean over directions, for the perfect lattice as it is at 0 K, whether or not that survives to this temperature.", "The force constants were fitted to the forces in 36 randomly displaced supercells, with Born charges found by perturbation theory with PBEsol+U, on the crystal as relaxed in that, with a U of 7 eV on Cu and 2.4 eV on V.", "The forces are those of the antiferromagnetic state that was calculated, at 0 K. Heat that the spins carry is left out, and so is their scattering of phonons. That scattering would lower the lattice's part, above all where the spins are disordered. In our test at 300 K, MnF₂, MnO and MnTe, and NiO and Fe₂O₃ with a U, came out at 0.7 to 1.4 times their measured conductivities, but Cr₂O₃ at 3.4 times.", "The strongest bonds set the cubic forces' share, which says little of a loosely held atom.", "The carriers' medians are weighted by the heat that each mode carries, and that of the free path needn't be the product of the other two. These medians follow whichever modes still carry the heat, so more scattering can raise them.", "Branches are counted from the lowest at each wavevector.", "The phonons' mesh has 210 wavevectors, and a listed mode's share of the heat is that of all its equivalent wavevectors together. The modes nearest Γ also stand for the longer waves that the mesh misses, so their shares, and those of the lowest frequencies, depend on the mesh.", "Tunnelling between branches is in the conductivity, and is left out of the shares of the heat and of the medians.", "The heat capacity and the diffusivity too are the vibrations' alone.", "Wavevectors q are in the reciprocal axes of the conventional cell.", "The remaining notes are on the crystal's structure and ground state.", "r²SCAN can choose the wrong magnetic order, or give one to a crystal that really has none."], "caution": "The crystal's structure or ground state is in some doubt; see the notes after the results.", "values": {"conductivity_W_per_m_K": 1.8, "conductivity_by_axis_W_per_m_K": {"a": 2.0, "b": 1.5, "c": 1.9}, "principal_conductivities_W_per_m_K": [1.5, 1.8, 2.1], "isotopically_pure_conductivity_W_per_m_K": 1.8, "conductivity_in_100_nm_grains_W_per_m_K": 1.5, "conductivity_by_axis_within_one_100_nm_grain_W_per_m_K": {"a": 1.7, "b": 1.3, "c": 1.6}, "frequency_below_which_heat_is_carried_in_100_nm_grains_cm-1": {"50%": 57, "90%": 214}, "percent_of_heat_by_the_lowest_three_branches_in_100_nm_grains": 47, "lattice_thermal_diffusivity_mm2_per_s": 0.74, "isochoric_heat_capacity_MJ_per_m3_K": 2.42, "heat_carriers": {"median_free_path_nm": 14, "median_speed_km_per_s": 2.3, "median_lifetime_ps": 5.7, "percent_of_heat_capacity_that_carries_half_the_heat": 0.54}, "frequency_below_which_heat_is_carried_cm-1": {"50%": 48, "90%": 180}, "percent_of_heat_by_frequency_cm-1": {"0 to 50": 51, "50 to 100": 27, "100 to 150": 9, "150 to 200": 4, "200 to 250": 2, "250 to 300": 1, "300 to 350": 1, "over 350": 5}, "percent_of_heat_by_branch": {"1": 21, "2": 24, "3": 9, "4": 4, "5": 15, "6": 1, "7 to 84": 26}, "modes_that_carry_the_most_heat": [{"branch": 5, "at": "q = (0, 0, 1/3)", "equivalent_wavevectors": 2, "frequency_cm-1": 47, "speed_km_per_s": 5.4, "lifetime_ps": 8.9, "percent_of_heat": 4.3}, {"branch": 2, "at": "q = (1/5, 0, 0)", "equivalent_wavevectors": 2, "frequency_cm-1": 22, "speed_km_per_s": 3.1, "lifetime_ps": 29, "percent_of_heat": 3.7}, {"branch": 2, "at": "q = (0, 0, 1/3)", "equivalent_wavevectors": 2, "frequency_cm-1": 21, "speed_km_per_s": 2.5, "lifetime_ps": 34, "percent_of_heat": 3.6}, {"branch": 5, "at": "q = (0, 1/7, 1/3)", "equivalent_wavevectors": 4, "frequency_cm-1": 59, "speed_km_per_s": 4.4, "lifetime_ps": 6.3, "percent_of_heat": 3.3}, {"branch": 1, "at": "q = (0, 0, 1/3)", "equivalent_wavevectors": 2, "frequency_cm-1": 19, "speed_km_per_s": 2.5, "lifetime_ps": 28, "percent_of_heat": 2.9}, {"branch": 1, "at": "q = (0, 1/7, 1/3)", "equivalent_wavevectors": 4, "frequency_cm-1": 32, "speed_km_per_s": 3.1, "lifetime_ps": 11, "percent_of_heat": 2.8}, {"branch": 2, "at": "q = (0, 1/7, 0)", "equivalent_wavevectors": 2, "frequency_cm-1": 25, "speed_km_per_s": 2.9, "lifetime_ps": 20, "percent_of_heat": 2.8}, {"branch": 1, "at": "q = (0, 1/7, 0)", "equivalent_wavevectors": 2, "frequency_cm-1": 21, "speed_km_per_s": 2.3, "lifetime_ps": 31, "percent_of_heat": 2.6}], "heat_capacity_weighted_anharmonic_linewidth_percent_of_frequency": 3.8, "cubic_forces_at_classical_thermal_displacements_percent_of_harmonic": 16, "four_phonon_percent_of_heat_carrying_phonons_scattering": 13, "tunnelling_percent_of_conductivity": 28}, "structure": {"cell": {"a": 9.352, "b": 5.712, "c": 13.994, "beta": 92.92}, "sites": [["Na", "8f", 0.1608, 0.4267, 0.0882], ["Ba", "4e", 0, 0.8837, 0.25], ["Cu", "4a", 0, 0, 0], ["V", "8f", 0.1776, 0.4194, 0.3716], ["O", "8f", 0.0555, 0.1953, 0.3944], ["O", "8f", 0.1277, 0.3279, 0.9229], ["O", "8f", 0.1514, 0.1453, 0.5839], ["O", "8f", 0.1821, 0.4685, 0.253]], "relaxed_in": "r²SCAN", "starting_structure": "a measured one from the Crystallography Open Database"}, "ground_state": {"method": "r²SCAN", "program": "dft", "energy_above_hull_meV_per_atom": 1, "magnetic_order": "antiferromagnetic"}, "notes_on_the_results": {"notes": ["The direction of the lowest principal value lies along b.", "The conductivity would be 12% higher without four-phonon scattering, and unchanged in the relaxation-time approximation.", "Our own correction for the longest sound waves, which phono3py's mesh samples poorly, gives 14% of the conductivity.", "The grains' walls are taken to scatter every phonon. The conductivity in grains includes 0.50 W/(m K) of tunnelling, which was calculated again with the walls' scattering added to the modes' widths. The values by axis within one grain include tunnelling.", "Tunnelling isn't calculated again for the mean values without four-phonon scattering and with one isotope of each element, but is held at 0.50 W/(m K).", "By the fitted force constants, the lowest optical mode at Γ is 49 cm⁻¹, moving the atoms mostly along b, with 56% of its kinetic energy on Ba, 20% on O and 17% on V; and the lowest mode of the waves that double the cell, at q = (0, 0, 1/2), is 27 cm⁻¹, with 34% of its kinetic energy on Ba, 26% on O and 21% on V. Under 40 cm⁻¹ the fit can be off by tens of cm⁻¹, and can hide a weak instability. A mode can be low because its atoms are heavy, so these shares needn't show which atom is held most loosely.", "A separate calculation of its harmonic spectrum, by frozen waves, found no imaginary mode at its own wavevectors.", "The remaining notes are on the crystal's structure and ground state.", "Without a U, the gap in r²SCAN of a compound with moments on an open d shell can be several times too narrow."]}, "run_times": {"this_property": ["Drawing of randomly displaced supercells: 5 s on 4 vCPUs (Intel Xeon).", "r²SCAN single point, 40 runs (spin-polarised): from 54 s (168 atoms, 3 k-points) to 7.6 min (280 atoms, 2×2×2 k-mesh) on 16 vCPUs (AMD EPYC), summing to 99 min.", "PBEsol+U single point, 3 runs (56 atoms, spin-polarised): from 9 s (12 k-points) to 23 s (48 k-points) on 16 vCPUs (AMD EPYC), summing to 50 s.", "PBEsol+U search for the lowest filling of the orbitals (56 atoms, 4 k-points, spin-polarised, light settings): 84 s on 4 vCPUs (AMD EPYC).", "PBEsol+U relaxation (56 atoms, 12 k-points, spin-polarised, 6 steps): 24 s on 16 vCPUs (AMD EPYC).", "PBEsol+U single point with band energies, 2 runs (56 atoms, 48 k-points, spin-polarised): 54 s (bands at 17 k-points) and 73 s (bands at 48 k-points) on 16 vCPUs (AMD EPYC).", "PBEsol+U DFPT permittivity and Born charges with their ground state (56 atoms, 24 k-points, further k-points of its own for the field's response, spin-polarised): 3.3 min on 16 vCPUs (AMD EPYC).", "phono3py and FourPhonon, phonon Boltzmann transport with three-phonon scattering and randomly sampled four-phonon processes, after a fit of force constants to given forces (28 atoms, 210 three-phonon q-points): 9.6 min on 16 vCPUs (AMD EPYC).", "Together these used 31 vCPU-hours."]}}